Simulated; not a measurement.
{"formula": "KI2", "space_group": "I4/mmm", "property": "band gap", "method": {"name": "HSE06, without phonons or spin–orbit coupling, but for the values that name the coupling", "program": "dft", "known_error": "In our tests on 150 semiconductors to which it gave 1 to 4 eV, HSE06 missed the measured gap by 0.3 eV on average, and was up to about 1 eV too narrow in ionic ones."}, "notes": ["HSE06's band edges were sought on its k-mesh, at points where the ground state's bands lie at or near their edges, and where its own levels pointed to a narrower gap. So a place that symmetry doesn't fix is usually taken from those bands, and is only rough.", "The change that spin–orbit coupling makes to the gap is from HSE06 made self-consistent with it.", "In our tests on 16 gaps under 4 eV, HSE06 with the coupling was 0.2 eV narrower than measured on average, and it can be 1 eV narrower in an ionic crystal.", "Coordinates of k are in the reciprocal axes of the conventional cell."], "caution": "The crystal's structure or ground state is in some doubt; see the notes after the results.", "structure": {"cell": {"a": 4.65, "c": 24.275}, "sites": [["K", "4e", 0, 0, 0.1464], ["I", "4e", 0, 0, 0.3059], ["I", "4e", 0, 0, 0.4407]], "relaxed_in": "r²SCAN+rVV10", "starting_structure": "a calculated one, made by putting other elements into a structure from the Materials Project or the Crystallography Open Database and relaxing it with the learned potential PET-OMat"}, "values": {"band_gap_eV": 1.99, "gap_type": "indirect", "valence_top_at": "near k = (0.17, 0.17, 1)", "conduction_bottom_at": "zone-boundary point k = (0, 0, 1)", "least_direct_gap_eV": 2.09, "least_direct_gap_at": "near k = (0.11, 0.11, 1)", "band_gap_with_spin_orbit_eV": 1.88, "least_direct_gap_with_spin_orbit_eV": 1.92}, "ground_state": {"method": "r²SCAN+rVV10", "program": "dft", "energy_above_hull_meV_per_atom": 38, "band_gap_eV": 1.62, "band_gap_with_spin_orbit_eV": 1.45, "magnetic_order": "none"}, "notes_on_the_results": {"notes": ["The remaining notes are on the crystal's structure and ground state.", "Another structure of this formula, one built by analogy with a form of KIBr, in space group C2/m, lies 11 meV per atom below the crystal."]}, "run_times": {"this_property": ["HSE06 single point with band energies, 2 runs (6 atoms): 11 s (25 k-points, bands at 3 k-points) and 20 s (49 k-points, bands at 6 k-points) on 16 vCPUs (Intel Xeon).", "HSE06+SOC single point with band energies (6 atoms, 25 k-points, bands at 3 k-points): 41 s on 16 vCPUs (Intel Xeon).", "Together these used 19 vCPU-minutes."]}}